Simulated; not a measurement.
{"formula": "BiIrS", "space_group": "Pca2_1", "property": "elastic stiffness", "method": {"name": "r²SCAN, from the stresses under strains of about 1% with the atoms relaxed, at 0 K", "program": "dft", "known_error": "In our tests of r²SCAN on semiconductors and insulators without moments, the bulk modulus was typically 6% from the measured one (167 crystals), and the shear modulus 4%, mostly too high (57)."}, "notes": ["The constants are the independent ones, in Voigt's notation, with x along a and y in the plane of a and b.", "The first three moduli are a polycrystal's, as Hill's means of Reuss's and Voigt's bounds, and they give the sound speeds and the Debye temperature. The hydrostatic bulk modulus is a single crystal's, in the limit of zero pressure. The minimum conductivity is Cahill's estimate of what vibrations alone would carry in the same solid fully disordered, at high temperature, and isn't the crystal's.", "An elastically stable crystal can still have unstable vibrations.", "The values leave out spin–orbit coupling."], "caution": "The crystal's structure or ground state is in some doubt; see the notes after the results.", "values": {"bulk_modulus_GPa": 139, "shear_modulus_GPa": 82.6, "young_modulus_GPa": 207, "poisson_ratio": 0.25, "elastically_stable": true, "elastic_constants_GPa": {"C11": 277, "C12": 72.0, "C13": 69.4, "C22": 280, "C23": 71.0, "C33": 269, "C44": 71.2, "C55": 70.8, "C66": 72.9}, "density_g_per_cm3": 12.1, "hydrostatic_bulk_modulus_GPa": 139, "bulk_modulus_bounds_GPa": [139, 139], "shear_modulus_bounds_GPa": [81.3, 83.9], "universal_anisotropy_index": 0.16, "bulk_over_shear_modulus": 1.68, "young_moduli_along_x_y_z_GPa": [248, 250, 241], "linear_compressibilities_along_x_y_z_per_TPa": [2.38, 2.33, 2.49], "longitudinal_sound_speed_km_per_s": 4.53, "transverse_sound_speed_km_per_s": 2.61, "mean_sound_speed_km_per_s": 2.9, "debye_temperature_K": 319, "minimum_lattice_thermal_conductivity_W_per_m_K": 0.74}, "measured": ["Measured on IrBiS (pyrite type, P213): density 12.41 g/cm³ (298 K, ordered, X-ray density)."], "structure": {"cell": {"a": 6.198, "b": 6.178, "c": 6.202}, "sites": [["Bi", "4a", 0.1243, 0.1339, 0], ["Ir", "4a", 0.0189, 0.7222, 0.1188], ["S", "4a", 0.1194, 0.6218, 0.7451]], "relaxed_in": "r²SCAN", "starting_structure": "a calculated one from the Alexandria database"}, "ground_state": {"method": "r²SCAN", "program": "dft", "energy_above_hull_meV_per_atom": 18, "magnetic_order": "none"}, "notes_on_the_results": {"notes": ["The remaining notes are on the crystal's structure and ground state.", "The crystal lies 18 meV per atom above another structure of this formula, one from the Materials Project in space group P2_13.", "Spin–orbit coupling narrows the gap in r²SCAN little, if at all. In our tests on such compounds of Pb, Bi or Po, that gap was typically 20 to 30% narrower than HSE06's, which may itself be too wide."]}, "run_times": {"this_property": ["r²SCAN relaxation in a fixed cell for the elastic constants, 6 runs (12 atoms, 250 k-points): from 23 s (4 steps) to 40 s (5 steps) on 16 vCPUs (AMD EPYC), summing to 3.4 min."]}}